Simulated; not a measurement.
{"film": "amorphous La₂O₃", "guest": "Co", "charge": "0", "method": "Plane-wave PAW DFT in our DFT code, at Γ, in fixed periodic cells with one added atom of the guest. Many starts were proposed by a learned potential, and r²SCAN found every structure here, with a cutoff of 330 eV, coarse grids and a held total spin. Energies are single points at those structures, with a free spin and the program's search for lower electronic states, in r²SCAN, r²SCAN+rVV10 and PBEsol at 570 eV, and in HSE06 and DD-PBE0 at 510 eV. (The cutoffs are smooth, and the program's warnings quote their upper ends, 10% higher.) Another method may prefer another site, spin or path than r²SCAN's. DD-PBE0 is PBE0 with 1/ε∞ of exact exchange, here 0.24. A full shell with a wide gap was tested for a magnetic state only in r²SCAN. There is no spin–orbit coupling, and no thermal or zero-point term. A cell's highest filled and lowest empty Kohn–Sham levels are given where they lie at the guest, shifted for its images, which can put them outside the gap.", "cells": "The film is modelled by 6 periodic cells, with no surface, which were chosen from 9 for a low energy and a wide gap. First the learned potential PET-MAD-S 1.6 quenched them from the melt at a median rate of about 400 K/ps, with springs to keep hot anions from pairing. r²SCAN, in an earlier build of our DFT code, then aged each by keeping whichever of over 100 local disturbances lowered it, and r²SCAN+rVV10 relaxed it to zero stress. This record uses 2 of them. Cell 2 is left out, as its film partly crystallised during the searches.", "check_against_measurements": "This film and charge haven't been checked. In the method's main check, which it missed, singly charged ions' barriers in SiO₂ and As₂Se₃ were about a quarter too low. Six looser comparisons were from 56% too low to 31% too high, and four disputed or doubtful measurements were missed by factors of 2 to 9.", "known_errors": "Cells' barriers scatter by a median 21% of their mean. A missed chain leaves a barrier too high, and a missed site too low. Searched twice as hard from another seed, 11 barriers under 2.8 eV moved by a mean of 7% (37% at worst). Higher ones are usually too high: 11 moved by a mean of 12% (39% at worst), mostly downwards. The RPA, at r²SCAN's structures, differed from 113 full shells' barriers by a mean of 4%, and VASP's r²SCAN from 14 barriers by 1%. In cells four times as large, 9 barriers at charge +1 moved by a mean of 1.4%, and 3 other saddles weren't found again. Real films have rarer and deeper traps, and other defects, than a few small cells do.", "film_alone": {"atoms_in_a_cell": {"La": 42, "O": 63}, "density_g_per_cm3": 6.2, "r²SCAN_permittivity_at_Γ_as_a_median_of_three_cells": {"static": 26.45, "optical": 4.24}, "gap_at_Γ_eV": {"r²SCAN": 3.77, "r²SCAN+rVV10": 3.68, "PBEsol": 3.3, "HSE06": 4.79, "DD-PBE0": 5.44}}, "definitions": "A cell's barrier is the highest top on the lowest chain of hops found that takes the guest from its lowest site to a site at least 10 Å away, and counts from the lowest site. The search, in r²SCAN, pulled the guest from the low sites in many directions, ran elastic bands between some of them, converged the saddles that mattered, and relaxed to both sides of each. The other methods were run only at the first site and r²SCAN's one or two highest tops, so they can miss their own highest. It's that atom's own barrier, with no field and no other defect. The charge is the whole cell's, and the barrier has no correction for its images. The film's strain energy is that of its atoms as they stand, with the guest taken away, over the untouched film. Its lasting change compares the last site with the first, each emptied and relaxed. Two of the film's atoms count as bonded up to 0.33 Å over their covalent radii's sum, unless both are Si, Ge, B or P and they share two or more N, O or C neighbours. A bond is listed as broken or made only if their distance also changes by over 0.5 Å, and a metal's contacts with metals, Si or Ge aren't listed.", "this_charge's_mean_energy_over_the_stablest_at_mid-gap_eV": {"r²SCAN": 1.25, "HSE06": 2.24}, "mean_barrier_eV": {"r²SCAN": 2.08, "r²SCAN+rVV10": 2.1, "PBEsol": 1.86, "HSE06": 2.13, "DD-PBE0": 2.14}, "methods_spread_percent_of_r²SCAN's": 13, "methods_agree_on_the_cells'_order": true, "rates": {"about": "log₁₀ of the rate a second of such a move, from each method's mean barrier, with an assumed prefactor of 10¹³ a second, no field, and the film and the charge unchanged. An error of 0.2 eV is 1.5 powers of ten at 400 °C.", "100 °C": {"r²SCAN": -15.1, "r²SCAN+rVV10": -15.4, "PBEsol": -12.1, "HSE06": -15.8, "DD-PBE0": -15.9, "r²SCAN's_slowest_and_fastest_cells": [-18.2, -12.0]}, "400 °C": {"r²SCAN": -2.6, "r²SCAN+rVV10": -2.7, "PBEsol": -0.9, "HSE06": -2.9, "DD-PBE0": -3.0, "r²SCAN's_slowest_and_fastest_cells": [-4.3, -0.9]}}, "by_cell": {"cell 1": {"search": "4 paths that a learned potential proposed, 124 pulls and 7 bands met 93 sites and 20 converged saddles, in 8,079 force calls, of which the last 3,660 gained little or nothing.", "barrier_eV": {"r²SCAN": 2.31, "r²SCAN+rVV10": 2.34, "PBEsol": 2.02, "HSE06": 2.35, "DD-PBE0": 2.37}, "r²SCAN": {"lowest_site": {"film's_bonds_changed": "none", "neighbours_Å": "O 1.77, O 1.82, La 3.14, La 3.70", "guest's_Bader_charge_e": 0.13, "cell's_moment_μB": 1.0, "guest's_Hirshfeld_moment_μB": 1.29, "highest_filled_level": {"over_the_film's_valence_edge_eV": 2.66, "share_on_the_guest": 0.65}, "film's_strain_energy_eV": 0.51, "atoms_within_3.6_Å_of_the_guest_xyz": "O 1.58 -0.80 0.15; O -1.76 0.45 0.01; La -1.88 -2.42 0.68; La 2.33 0.67 2.04; La -1.92 1.12 2.25; La -1.12 2.95 -0.86; O 0.22 0.48 3.37; La 3.17 -0.39 -1.63"}, "highest_top": {"distance_from_the_lowest_site_Å": 2.8, "film's_bonds_changed_since_then": {"made": {"La–O": 1}}, "neighbours_Å": "O 1.86, O 1.99, La 2.56, La 2.60", "guest's_Bader_charge_e": 0.22, "cell's_moment_μB": 1.0, "guest's_Hirshfeld_moment_μB": 1.11, "highest_filled_level": {"over_the_film's_valence_edge_eV": 2.23, "share_on_the_guest": 0.78}, "lowest_empty_level": {"over_the_film's_valence_edge_eV": 3.75, "share_on_the_guest": 0.38}, "film's_strain_energy_eV": 0.88, "atoms_within_3.6_Å_of_the_guest_xyz": "O -0.82 1.65 -0.25; O 1.84 -0.75 -0.11; La 1.24 1.40 -1.75; La 0.50 -1.44 2.10; O -0.19 -2.83 0.19; O 0.10 -0.29 -2.92; La 1.25 -2.43 -1.66; La -0.95 2.28 2.07; La -3.01 0.87 -1.02; O 0.16 0.58 3.34"}, "hops": [{"top_eV": 2.31, "neighbours_at_the_top_Å": "O 1.86, O 1.99, La 2.56, La 2.60", "next_site_eV": 1.85, "neighbours_there_Å": "O 1.83, O 1.89, La 2.42, La 2.85, La 3.66", "guest_moves_Å": 3.7, "film's_largest_move_Å": 0.7, "lesser_sites_passed": 1}, {"top_eV": 2.05, "neighbours_at_the_top_Å": "O 1.86, O 2.06, La 2.48, La 2.89, La 3.27", "next_site_eV": 1.19, "neighbours_there_Å": "O 1.90, O 1.96, La 2.81, La 3.17", "guest_moves_Å": 1.5, "film's_largest_move_Å": 0.5}, {"top_eV": 1.8, "neighbours_at_the_top_Å": "O 1.92, O 2.00, O 2.42, La 2.71, La 3.05", "next_site_eV": 1.52, "neighbours_there_Å": "O 1.83, O 1.89, La 2.72, La 2.75, La 2.84", "guest_moves_Å": 2.0, "film's_largest_move_Å": 1.3, "lesser_sites_passed": 4}, {"top_eV": 2.25, "neighbours_at_the_top_Å": "O 1.83, O 1.91, O 2.42, La 2.44, La 2.60", "next_site_eV": 1.8, "neighbours_there_Å": "O 1.81, O 1.87, La 2.52, La 2.76", "guest_moves_Å": 3.6, "film's_largest_move_Å": 1.0, "lesser_sites_passed": 3}, {"top_eV": 1.98, "neighbours_at_the_top_Å": "O 1.86, O 2.02, La 2.46, O 2.50, La 2.84, La 3.20", "next_site_eV": 1.28, "neighbours_there_Å": "O 1.83, O 1.84, La 2.55, La 2.83, La 2.98", "guest_moves_Å": 3.0, "film's_largest_move_Å": 1.1, "lesser_sites_passed": 3}, {"top_eV": 1.44, "neighbours_at_the_top_Å": "O 1.85, O 2.01, O 2.21, La 2.49", "next_site_eV": 1.17, "neighbours_there_Å": "O 1.83, O 1.85, La 2.74, La 2.91, La 2.91", "guest_moves_Å": 1.4, "film's_largest_move_Å": 0.6, "lesser_sites_passed": 1}], "film's_bonds_changed_at_the_end": {"broken": {"La–O": 3}, "made": {"La–O": 1}}, "lasting_change_in_the_film_eV": 0.2}}, "cell 3": {"search": "186 pulls and 15 bands met 127 sites and 20 converged saddles, in 11,080 force calls, of which the last 4,436 gained little or nothing.", "barrier_eV": {"r²SCAN": 1.85, "r²SCAN+rVV10": 1.86, "PBEsol": 1.71, "HSE06": 1.9, "DD-PBE0": 1.91}, "r²SCAN": {"lowest_site": {"film's_bonds_changed": {"broken": {"La–O": 1}, "made": {"La–O": 1}}, "neighbours_Å": "O 1.83, O 1.86, La 2.79", "guest's_Bader_charge_e": 0.21, "cell's_moment_μB": 1.0, "guest's_Hirshfeld_moment_μB": 1.17, "highest_filled_level": {"over_the_film's_valence_edge_eV": 2.66, "share_on_the_guest": 0.79}, "film's_strain_energy_eV": 0.61, "atoms_within_3.6_Å_of_the_guest_xyz": "O -0.34 -1.65 0.72; O 0.74 1.68 -0.29; La 1.72 0.43 -2.15; La 2.15 -1.64 0.85; O 1.51 0.11 2.52; La -1.68 -0.88 2.61; La -1.05 3.04 0.46; O -2.02 1.56 2.04; O 3.45 0.12 -0.39; O -2.72 1.93 -0.98; La 2.78 1.88 1.16"}, "highest_top": {"distance_from_the_lowest_site_Å": 4.4, "film's_bonds_changed_since_then": "none", "neighbours_Å": "O 1.88, O 2.11, O 2.36, La 2.55, La 2.74, La 2.85", "guest's_Bader_charge_e": 0.28, "cell's_moment_μB": 1.0, "guest's_Hirshfeld_moment_μB": 1.18, "highest_filled_level": {"over_the_film's_valence_edge_eV": 2.46, "share_on_the_guest": 0.76}, "film's_strain_energy_eV": 0.95, "atoms_within_3.6_Å_of_the_guest_xyz": "O 0.02 -1.28 -1.37; O -0.42 2.00 -0.51; O -0.87 -0.40 2.16; La 1.47 1.10 -1.76; La -1.65 -2.13 0.49; La -2.22 1.43 1.06; O 3.38 0.06 -0.25; O -3.33 -0.69 -0.14; O -0.38 2.50 2.46"}, "hops": [{"top_eV": 1.85, "neighbours_at_the_top_Å": "O 1.88, O 2.11, O 2.36, La 2.55, La 2.74, La 2.85", "next_site_eV": 0.84, "neighbours_there_Å": "O 1.79, O 1.86, La 2.55", "guest_moves_Å": 5.5, "film's_largest_move_Å": 0.9, "lesser_sites_passed": 5}, {"top_eV": 1.2, "neighbours_at_the_top_Å": "O 1.87, O 1.96, O 2.43, La 2.58", "next_site_eV": 0.29, "neighbours_there_Å": "O 1.91, O 2.11, O 2.34, La 2.81, La 3.14", "guest_moves_Å": 2.7, "film's_largest_move_Å": 1.1, "lesser_sites_passed": 2}, {"top_eV": 1.67, "neighbours_at_the_top_Å": "O 1.79, O 1.96, La 2.60, La 2.82, La 2.83", "next_site_eV": 0.28, "neighbours_there_Å": "O 1.79, O 1.80, La 2.66, La 2.80, La 3.08", "guest_moves_Å": 3.0, "film's_largest_move_Å": 1.0, "lesser_sites_passed": 1}], "film's_bonds_changed_at_the_end": {"broken": {"La–O": 5}, "made": {"La–O": 4}}, "lasting_change_in_the_film_eV": 0.0}}}, "doubts": ["Some of these results are doubtful; see the notes after them."], "notes_on_the_results": {"doubts": ["At the lowest site in cell 1, the program questions the state or energy in PBEsol (changed_orbitals)."]}, "run_times": ["further relaxations at one charge, in r²SCAN at the searches' cutoff, in our DFT code, 2 runs (106 atoms): 4,335 to 14,708 s each on 16 vCPUs (AMD EPYC, Intel Xeon).", "a stretch of the search for hops, in r²SCAN at the searches' cutoff, in our DFT code, 3 runs (106 atoms): 9,968 to 14,166 s each on 16 vCPUs (Intel Xeon).", "a stretch of the search for hops, in r²SCAN at the searches' cutoff, in our DFT code, 3 runs (106 atoms): 1,112 to 4,021 s each on one H100.", "searches for saddles and their ends with a learned potential, and not DFT, 2 runs (106 atoms): 256 to 464 s each on one shared H100.", "saddles from proposed paths, in r²SCAN at the searches' cutoff, in our DFT code (106 atoms): 384 s on one H100.", "single points in r²SCAN, with the search for lower states, in our DFT code, 6 runs (105 to 106 atoms): 255 to 2,766 s each on 8 vCPUs (AMD EPYC, Intel Xeon).", "single points in r²SCAN, then r²SCAN+rVV10, then PBEsol, with the search for lower states, in our DFT code, 6 runs (106 atoms): 416 to 1,312 s each on 8 vCPUs (AMD EPYC, AMD EPYC 9755, Intel Xeon).", "single points in HSE06, then DD-PBE0, with the search for lower states, in our DFT code, 6 runs (106 atoms): 51 to 69 s each on one H100.", "relaxations of the film with the guest taken out, in r²SCAN at the searches' cutoff, in our DFT code, 2 runs (105 atoms): 1,442 to 1,651 s each on 4 vCPUs (Intel Xeon).", "bands that could complete a lower chain, in r²SCAN at the searches' cutoff, in our DFT code (106 atoms): 79 s on one H100."]}